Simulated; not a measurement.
{"formula": "PbSe", "space_group": "P6_3/mmc", "property": "orbital make-up of the electronic states", "method": {"name": "r²SCAN+rVV10, with Löwdin's projections of the states", "program": "our DFT code", "known_error": "In our tests on 61 crystals, our DFT code and VASP agreed within 0.05 eV on a centre and 1 point on a share nine times in ten, but another choice of orbitals often changes a share by 10 to 60% of itself, and typically moves a centre by 0.1 eV, or by 0.3 for an early metal's d and 0.7 for a metal's p."}, "notes": ["Our DFT code projects the states on free atoms' orbitals, made orthogonal by Löwdin's method, and our own script averages over energy, so counts and shares are approximate.", "A shell's centre is the mean energy of the middle 80% of its filled states, over all its element's atoms, and its marks are the means around their 10% and 90% points. Its count includes its share of the bonds, so a formally empty shell has one too.", "Energies are from the valence-band top, and states are counted down to −17 eV. A shell may have gaps between its marks, so its centre is a mean and needn't be a level. Weight in a distant band can pull a mark far out, and the centre too.", "The shares of the highest filled and the lowest empty state are means over any states that are degenerate with them. Those within 0.3 eV can differ, since a flatter band nearby can outweigh that state.", "The rest of the states lies in shells that aren't named, such as most elements' outer s, or in no orbital, as between the atoms.", "These states are calculated without spin–orbit coupling, which would split Pb 6p and Se 4p, and could mix or swap the make-up of the band edges.", "The remaining notes are on the crystal's structure and ground state.", "Without spin–orbit coupling, the gap in r²SCAN+rVV10 of a compound of Pb, Bi or Po can be far wider than the real one, as it is in PbTe and Bi₂Te₃.", "With spin–orbit coupling a gap in r²SCAN+rVV10 is usually too narrow, so it needn't be nearer the real one than the gap without."], "structure": {"cell": {"a": 5.148, "c": 6.164}, "sites": [["Pb", "2c", "1/3", "2/3", 0.25], ["Se", "2d", "1/3", "2/3", 0.75]], "relaxed_in": "r²SCAN+rVV10", "starting_structure": "a calculated one from the Alexandria database"}, "values": {"filled_shells": {"Pb 6s": {"electrons_per_atom": 1.9, "centre_eV": -7.59, "lower_mark_eV": -9.6, "upper_mark_eV": -1.9}, "Pb 6p": {"electrons_per_atom": 1.6, "centre_eV": null, "lower_mark_eV": null, "upper_mark_eV": -1.4}, "Se 4p": {"electrons_per_atom": 4.6, "centre_eV": -2.4, "lower_mark_eV": -5.3, "upper_mark_eV": -0.8}}, "shares_within_0.3_eV_of_the_valence_band_top_percent": {"Se 4p": 71, "Pb 6s": 20, "Pb 6p": 6, "the rest": 2}, "shares_within_0.3_eV_of_the_conduction_band_bottom_percent": {"Pb 6p": 76, "Se 4p": 8, "Pb 6s": 2, "the rest": 14}, "shares_of_the_highest_filled_state_percent": {"Se 4p": 76, "Pb 6s": 23, "the rest": 1}, "shares_of_the_lowest_empty_state_percent": {"Pb 6p": 81, "the rest": 19}}, "ground_state": {"method": "r²SCAN+rVV10", "program": "our DFT code", "energy_above_hull_meV_per_atom": 158, "magnetic_order": "none"}, "notes_on_the_results": {"notes": ["Part of Pb 6p lies far down, among the s bands, which pull its lower mark down to −11.8 eV, and can pull its centre too, which comes out at −3.68 eV, so neither is given as a value.", "The remaining notes are on the crystal's structure and ground state.", "The crystal lies 158 meV per atom above another structure of this formula, a measured one (COD 9011360) in space group Fm-3m."]}, "run_times": {"this_property": ["Our DFT code, r²SCAN+rVV10 single point with density of states (4 atoms, 144 k-points, 1,521-point k-mesh for the density of states): 36 s on 4 vCPUs (Intel Xeon)."]}}